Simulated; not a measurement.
{"formula": "NiGaCrO4", "space_group": "P4_122", "property": "altermagnetism and spin splitting", "method": {"name": "r²SCAN+U (U = 2.4 eV on Ni and 1 eV on Cr)", "program": "dft", "known_error": "Its classing of a given order agreed with a second analysis for all 137 antiferromagnets in our tests, so it is as sure as the calculated order and structure."}, "notes": ["In the calculated order, spins are parallel out to 2.91 Å, and opposed in half of the Cr–Ni pairs at 2.93 Å and in all of the Cr–Cr pairs at 2.93 Å. The real crystal's pattern can be another.", "The remaining notes are on the crystal's structure and ground state.", "In our tests on oxides, the gap in r²SCAN with a U missed measured ones by 0.5 eV on average, and was about as often too wide as too narrow.", "r²SCAN+U can choose the wrong magnetic order, or give one to a crystal that really has none."], "structure": {"cell": {"a": 5.854, "c": 8.258}, "sites": [["Ni", "4a", 0, 0.247, 0], ["Ga", "4c", 0.2503, 0.2503, 0.375], ["Cr", "4b", 0.5, 0.2481, 0], ["O", "8d", 0.0121, 0.2583, 0.7508], ["O", "8d", 0.2579, 0.4904, 0.9912]], "relaxed_in": "r²SCAN+U (U = 2.4 eV on Ni and 1 eV on Cr)", "starting_structure": "a calculated one from the Open Quantum Materials Database"}, "values": {"is_altermagnet": false, "largest_spin_moment_within_a_sphere_μB": 2.43, "best_other_order_less_best_altermagnet_meV_per_magnetic_atom": -3.0}, "ground_state": {"method": "r²SCAN+U", "program": "dft", "energy_above_hull_meV_per_atom": 0, "magnetic_order": "antiferromagnetic"}, "notes_on_the_results": {"notes": ["It isn't an altermagnet, since a translation takes one spin's atoms to the other's, which makes the two spins' bands the same at every k-point. Of the orders that were searched, the best altermagnet lies 3 meV per Ni or Cr atom higher. That compares the best order of each sort on the structure and k-points of the search's rougher runs, and so leaves out what each gains by relaxing."]}}